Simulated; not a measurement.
{"film": "amorphous In–Ga–Zn oxide (In:Ga:Zn = 1:2:1)", "defect": "one added H", "method": "Plane-wave PAW DFT in VASP 6.6.1, with the potentials In_d, Ga_d_GW, Zn, O and H, at 450 eV, in a periodic amorphous cell of about 72 metal atoms, made self-consistent at the one k-point (¼, ¼, ¼). Each run begins with a rough one in PBEsol, which in a charged cell gives a BRMIX warning, as it starts from neutral atoms. Every run is a single point at a structure that r²SCAN relaxed in our DFT code, in a cell that a learned potential had quenched. A defect's structure is a minimum from a search about one site. It needn't be the lowest there, nor its charge the stable one. The cell has one defect for about 100 O, and a uniform background cancels any charge. Its O are matched to the perfect film's by the least movement, which also names any vacant site, and a distance from the defect is from the nearest of that site and its H. r²SCAN and LAK are meta-GGAs, and HSE06 is a screened hybrid. A quadrupole coupling, as NMR sees it, is C_Q = eQV_zz/h, where V_zz is the largest principal value in size of the electric field gradient at the nucleus, with the atoms at rest and no spin. η is that tensor's asymmetry, from 0 to 1, and near 1 the sign of C_Q means little. Q is 2.85783 for ²H, −25.58 for ¹⁷O, 772 for ¹¹⁵In, 107 for ⁷¹Ga and 122 for ⁶⁷Zn, in mb (Pyykkö, Mol. Phys. 116, 1328, 2018), the last good to 8%. The cores are frozen, so their polarisation is left out. The atoms described are any H, any hydroxyl's O, the nearest metal to any H on metal and, where electrons are trapped, the nearby metal or pair of metals whose spheres gain most s electrons in r²SCAN. Beside an H, those must also match the metals that hold the electrons in our DFT code. If that leaves no O or no metal, the most changed one is added, which is that within 4 Å whose 1s level the defect moves most, up or down. In, Ga and Zn count as bonded to O within 2.65, 2.35 and 2.5 Å, and to H within 2.45, 2.2 and 2.25, and H to O within 1.3.", "film's_making": "The film is modelled by 8 cubic, periodic and stoichiometric cells of 171 atoms, with no surface and no hydrogen of their own. A learned potential cooled each from a melt, at 10 K/ps from 1,900 to 700 K, at no pressure. r²SCAN relaxed the cells to zero pressure, though a cube keeps a shear stress of about 1 GPa, and aged them: it put a vacancy (neutral, and +2) or a proton at each O, or a hydride beside each metal atom, relaxed, undid that and relaxed again, and kept any form that was over 0.04 eV lower with no O–O or metal–metal bond. A wider search can still find lower ones. A sputtered or ALD film isn't made so, and its structure may differ.", "known_errors": "Against PySCF's r²SCAN with all electrons in 11 small molecules, the gradients at In, Ga and Zn were on average 10 to 12% too small with the usual potentials, and 2 to 4% with semicore ones, which free the next s and p shells. With either they were about 4% too small at O, and 3% too large at H. In four cells of amorphous InGaZnO₄, semicore potentials raised In's by 10%, Ga's by 9% and Zn's by 4%. No value here is corrected for that. In five defects' cells with the usual potentials, a cutoff of 600 eV or four k-points moved an element's in r²SCAN by under 1% on average. No larger cell was tried, and no second code has repeated a film.", "lab_check": "Against seven measured couplings of Zn, Ga and O in crystalline oxides and hydroxides, r²SCAN's median miss was 20%, which misses our bar of 15%, LAK's 20% and HSE06's 18%. r²SCAN's were 20 to 26% too small at three Ga, 43% at the one Zn, and up to 17% too large at three O. With semicore potentials, which we tried afterwards, its median miss was 18%. We found none at In or H, or in a film.", "series": "Quadrupole couplings: added H atoms in amorphous In–Ga–Zn oxide (In:Ga:Zn = 1:2:1)", "cell": {"name": "cell 5, site 151", "atoms_with_no_defect": "In18 Ga36 Zn18 O99", "side_Å": 13.03, "film's_density_g/cm³": 5.66}, "charge": "−1", "hydrogen_is": "H on metal", "atoms_within_4_Å_of_the_defect_or_described_below,_by_their_numbers_in_this_cell,_xyz_in_Å": "H 171: 0.00 0.00 0.00; Ga 51: 1.20 0.12 1.13; In 3: -1.36 -0.23 -1.54; O 151: 2.40 0.55 -1.40; O 112: 2.38 -1.25 0.93; O 117: 0.55 -0.20 2.80; O 89: 2.17 1.73 1.07; O 94: -2.95 -0.55 -0.33; O 92: -1.82 1.88 -1.55; O 75: -0.12 0.46 -3.14; O 97: -1.10 -2.19 -2.19; O 106: -0.30 3.04 1.45; Zn 67: 3.12 -1.36 -0.83; Ga 44: 1.70 0.82 -3.02; O 119: 2.12 -1.98 -2.34; Ga 50: 0.55 -2.93 -2.36; Zn 55: 0.06 -2.00 3.26; O 131: -2.92 1.37 2.12; Ga 29: -0.65 2.40 -2.98; Ga 36: 1.45 3.01 2.14; Ga 47: -3.85 0.66 0.73", "about_this_form": ["This form came from a search for H on metal, which usually isn't the lowest at this charge: in r²SCAN a hydroxyl beside a metal–metal bond is often lower.", "The film doesn't go back once this defect is undone, so its changes include a lasting rearrangement."], "nuclei": [{"nucleus": "²H of atom 171", "is": "an H on metal", "neighbours_(and_how_many_O_each_metal_has)": "Ga at 1.65 Å (3 O), In at 2.07 Å (5 O); nearest O at 2.84 and 2.84 Å", "C_Q_MHz": {"r²SCAN": 0.081, "LAK": 0.085, "HSE06": 0.084}, "η": {"r²SCAN": 0.02, "LAK": 0.02, "HSE06": 0.02}}, {"nucleus": "¹⁷O of atom 151", "is": "the most changed O within 4 Å", "neighbours_(and_how_many_O_each_metal_has)": "Ga at 1.79 Å (4 O), In at 2.03 Å (4 O), Zn at 2.12 Å (4 O)", "from_the_defect_Å": 2.84, "in_the_perfect_film": "Ga at 1.82 Å (4 O), Ga at 1.94 Å (4 O), In at 2.10 Å (5 O)", "moved_from_there_Å": 0.38, "in_the_perfect_film_in_r²SCAN": {"C_Q_MHz": 5.48, "η": 0.43}, "C_Q_MHz": {"r²SCAN": 4.6, "LAK": 4.27, "HSE06": 4.77}, "η": {"r²SCAN": 0.83, "LAK": 0.88, "HSE06": 0.84}}, {"nucleus": "⁷¹Ga of atom 51", "is": "the nearest metal to an H on metal", "neighbours": "O at 1.82, 1.83 and 1.87 Å; H at 1.65 Å; nearest metal Ga at 3.07 Å", "from_the_defect_Å": 1.65, "in_the_perfect_film": "O at 1.81, 1.83, 1.85 and 1.94 Å; nearest metal Zn at 2.94 Å", "moved_from_there_Å": 0.62, "in_the_perfect_film_in_r²SCAN": {"C_Q_MHz": 24.6, "η": 0.5}, "C_Q_MHz": {"r²SCAN": 3.7, "LAK": 3.8, "HSE06": 4.1}, "η": {"r²SCAN": 0.65, "LAK": 0.57, "HSE06": 0.43}}], "other_atoms_within_4_Å": {"columns": "the atom (and its neighbours), its distance from the defect in Å, C_Q in MHz in the perfect film in r²SCAN, the same here in r²SCAN, LAK and HSE06, and η here in r²SCAN", "rows": ["In 3 (5 O and 1 H, was 5 O) 2.07 244 394 392 416 0.32", "O 112 (InGaZn) 2.84 5.26 4.48 4.00 4.77 0.83", "O 117 (InGaZn) 2.86 6.38 5.40 4.94 5.64 0.40", "O 89 (InGa2) 2.98 5.78 5.93 5.47 6.18 0.08", "O 94 (In2Ga) 3.02 4.26 5.03 4.54 5.31 0.39", "O 92 (InGa2) 3.04 -3.67 -3.64 -3.50 -3.72 0.58", "O 75 (In2Ga2) 3.17 -2.09 -1.84 -1.72 -1.93 0.65", "O 97 (In2Ga) 3.29 4.72 5.11 4.74 5.31 0.64", "O 106 (Ga2Zn) 3.38 6.08 6.07 5.70 6.23 0.16", "Zn 67 (4 O) 3.50 12.8 23.1 23.6 23.8 0.40", "Ga 44 (4 O) 3.56 23.2 27.3 27.4 28.2 0.52", "O 119 (InGaZn) 3.72 2.70 3.72 3.52 3.86 0.66", "Ga 50 (4 O) 3.80 -20.2 -16.5 -16.6 -17.2 0.72", "Zn 55 (4 O) 3.83 -20.9 26.5 27.0 27.4 0.87", "O 131 (Ga3, was Ga2) 3.86 -5.40 5.63 5.28 5.77 0.85", "Ga 29 (5 O) 3.89 -9.6 -9.5 -9.6 -9.8 0.95", "Ga 36 (4 O) 3.97 -13.0 -11.3 -11.3 -11.7 0.53", "Ga 47 (4 O) 3.98 -20.9 -18.1 -18.0 -18.9 0.87"]}, "run_times": ["r²SCAN ground state, with core levels and field gradients, in VASP, 2 runs (171 to 172 atoms): 551 to 746 s each on 16 vCPUs (AMD EPYC).", "LAK ground state, with core levels and field gradients, in VASP (172 atoms): 589 s on 16 vCPUs (AMD EPYC).", "HSE06 ground state, with core levels and field gradients, in VASP (172 atoms): 2,749 s on 16 vCPUs (Intel Xeon)."]}